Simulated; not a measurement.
{"property": "binding of a point defect to a dislocation", "host": "SiC", "host_structure": "4H", "dislocation": "basal 90° Shockley partial", "burgers_vector": "1/3⟨1-100⟩, 1.78 Å long", "line": "⟨11-20⟩", "glide_plane": "(0001)", "core": "C core", "form": "glide set, with the double-period reconstruction", "defect": "F in place of C", "series": ["Substitutes for C, and its vacancy, at the basal 90° Shockley partial (C core; double period) in 4H-SiC, by defect", "F in place of C at the dislocations of 4H-SiC, by dislocation"], "definition": "The defect's energy in the perfect crystal less that at its best place found at the core, each over the same cell without it, so that a positive value means attraction. The defect is defined by the atoms added and removed, and may take any shape. The main value has the Fermi level at the middle of each method's own gap, and on each side the charge that HSE06 makes stable there, among those found. The cores' own bands keep their filling.", "cell": "A periodic cell of 896 atoms, 12.3 Å long along the line, has two straight dislocations of opposite sign, joined by a ribbon of single Shockley stacking fault. Each lies 19 Å from the nearest other, and the cell was strained to cancel its mean stress, except along the line. The two cores are chemically unlike. One dislocation takes the defect.", "method": "Plane-wave PAW DFT in our DFT code, at 0 K, with no vibrations or spin–orbit coupling. Every run has a cutoff of 330 eV (the middle of its fade, and below the program's default for many elements) and Gaussian smearing of 0.01 eV. r²SCAN relaxed the structures, at its own lattice. The values in HSE06 and a dielectric-dependent r²SCAN hybrid (15.1% exact exchange, which is 1/ε∞ in r²SCAN) are single points on those. Each supercell's energy follows our DFT code's search for lower electronic states, magnetic ones included. The reference is a perfect supercell of 896 atoms with the same length along the line. Forces are under 0.02 eV/Å, at the k-point (¼, ¼, ¼). Charged cells have Kumagai and Oba's correction, with r²SCAN's static permittivity (a mean of 10.0), and the two cells are aligned by the potential at the atoms farthest from the cores. A charge counts only where our own test finds its carriers bound to the defect, and not spread through the cell or along a core. A carrier that only a hybrid's own relaxation would trap is missed.", "search": "At the core the learned potential PET-MAD made 66 relaxations, from unlike sites and from random leaps. At each charge of the main search another learned potential relaxed 46 starts. DFT relaxed 21 structures: the lowest of those and some sites picked for their strain or bonding, and at other charges its own lowest and some with a bond opened. The perfect crystal was searched likewise, with 18 in DFT.", "known_errors": "This kind of calculation missed its small check against measurements. In Si, r²SCAN binds neutral O 44% and neutral B 90% more strongly than measured, and neutral Au 53% more weakly, though measurements average over sites. A weaker check of sites, mostly against images of nitride alloys, passed with 9 of 10: in eight cases in GaN, AlN and diamond (four from one experiment) r²SCAN puts the solute on the observed side of the core, as its size alone would, and in GaN it picks the dislocation that gathers more Al, but not the one that gathers more Mg. Binding energies in other hosts, and the charge levels, are unchecked. In 15 repeats, a cell with 1.8 times the atoms changed r²SCAN's binding by 0.025 eV (3%) on average, and by up to 0.08 eV (20%) for a charged dopant in GaAs. In 5, a longer line changed it by 0.016 eV (1%) on average. In 29 random cases, two searches from different seeds, one twice as wide and neither with exchanges of atoms, gave main values within 0.05 eV in 25. For a vacancy and an interstitial in SiC they differed by 0.6 and 0.7 eV (19 and 66%). In 6 cases the energy at some charge differed by over 0.1 eV, so the other charges and the levels are less sure. On 67 bindings in 14 semiconductors, r²SCAN in VASP differed by 0.024 eV (2%) on average, and at most by 0.18 eV (43%), for Cu in InP. That leaves out five in which VASP ended in another spin state, and those in which it gave no value. In 58 tests of r²SCAN, PBEsol and RPBE on small cells, these settings gave forces within 0.5% of those at 600 eV with the default cores.", "charge": {"at_the_core": 1, "in_the_perfect_crystal": 1}, "binding_energy_eV": {"r²SCAN": 3.74, "HSE06": 3.62, "dielectric-dependent r²SCAN hybrid": 3.82}, "agreement": "All find attraction. They span 0.20 eV, or 5% of their mean size.", "by_charge": {"+3": {"r²SCAN at the core": "not calculated", "r²SCAN in the perfect crystal": "2 Si at 1.86–2.31 Å, 0.0 μB"}, "+2": {"r²SCAN at the core": "not calculated", "r²SCAN in the perfect crystal": "2 Si at 1.84–1.91 Å, 1.0 μB"}, "+1": {"r²SCAN at the core": "2 Si at 1.81 Å, 0.0 μB", "r²SCAN in the perfect crystal": "2 Si at 1.79 Å, 0.0 μB", "binding_eV": {"r²SCAN": 3.74, "HSE06": 3.62}}, "0": {"r²SCAN at the core": "2 Si at 1.82 Å, 1.0 μB", "r²SCAN in the perfect crystal": "1 Si at 1.64 Å, 1.0 μB", "binding_eV": {"r²SCAN": 4.18, "HSE06": 3.88}}, "−1": {"r²SCAN at the core": "2 Si at 1.79–1.84 Å, 0.0 μB", "r²SCAN in the perfect crystal": "1 Si at 1.62 Å, 0.0 μB", "binding_eV": {"r²SCAN": 4.65, "HSE06": 4.38}}, "−2": {"r²SCAN at the core": "2 Si at 1.75–1.81 Å, 1.0 μB, but not stable while the clean core is neutral, so the core itself may hold these carriers", "r²SCAN in the perfect crystal": "not calculated"}, "−3": {"r²SCAN at the core": "2 Si at 1.62–2.02 Å, 0.0 μB, but not stable while the clean core is neutral, so the core itself may hold these carriers", "r²SCAN in the perfect crystal": "not calculated"}}, "charge_levels": {"about": "Transitions between the charges that count, in eV above the perfect crystal's valence edge, so with no shallow, hydrogen-like ones. HSE06 has only the charges that r²SCAN makes stable in or near its gap, at the core or in the crystal. The core's are given only within the window in which the clean core stays neutral, as judged by the clean array's bands and by opening a bond to trap two carriers.", "r²SCAN": {"crystal's_gap": 2.61, "in_the_perfect_crystal": {"+3/+1": 0.74, "+1/0": 2.42, "0/−1": 2.6}, "window": [0.48, 2.4], "at_the_core": {"+1/0": 1.98, "0/−1": 2.13}, "binding_eV_with_the_Fermi_level_at_the_window's_ends": [3.23, 4.44]}, "HSE06": {"crystal's_gap": 3.14, "in_the_perfect_crystal": {"+3/+1": 1.12, "+1/0": 2.88, "0/−1": 3.02}, "window": [0.49, 2.91], "at_the_core": {"+1/−1": 2.57}, "binding_eV_with_the_Fermi_level_at_the_window's_ends": [2.36, 4.27]}}, "by_place": {"about": "r²SCAN's binding at each unlike place that it relaxed, with the charge +1 there and in the perfect crystal. The crystal has hexagonal and cubic sites, and the reference is the lower, so a place of the other sort includes their difference.", "columns": ["x from the core's middle (Å)", "y", "the clean site's volume (% over the crystal's)", "nearest atoms", "binding (eV)"], "rows": [[0.0, -0.4, -5.6, "2 Si at 1.81 Å", 3.74], [0.0, -0.4, -4.7, "2 Si at 1.81–1.83 Å", 3.7], [-2.6, -0.4, -1.9, "2 Si at 1.79–1.85 Å", 3.24], [-2.6, -0.2, -1.1, "2 Si at 1.78–1.89 Å", 2.52], [-0.8, 2.9, 7.7, "2 Si at 1.77–1.83 Å", 2.04], [-6.2, 9.5, 0.0, "1 Si at 1.63 Å", -0.06, "between the dislocations"], [1.8, -3.1, -7.0, "3 Si at 1.76–2.18 Å", -0.13]]}, "structures_in_r²SCAN": {"about": "Of the main states. Atoms are given in Å from the guest, with z along the line, and at the core y normal to (0001). The crystal's nearest neighbours are 1.89 Å apart. A Löwdin charge depends on its basis, and suits only a comparison of the two places.", "clean_core": {"period_ang": 6.16, "in_6.16_ang_of_line": {"rings_of_3_4_5_or_7_atoms": {"5": 4, "7": 8}, "atoms_without_their_four_usual_neighbours": {"C bonded to 1 C and 3 Si": 4}}, "shortest_and_longest_bonds_ang": {"Si–C": [1.82, 2.0], "C–C": [1.68, 1.69]}, "least_and_greatest_bond_angle_deg": [92, 136]}, "at_the_core": {"ang_from_the_core's_middle": 0.4, "side": "level with its middle", "clean_site's_Voronoi_volume_percent_over_the_crystal's": -5.6, "clean_site's_neighbours": {"C": 1, "Si": 3}, "electron's_potential_energy_at_the_clean_site_over_the_far_atoms'_eV": -0.82, "nearest_atoms": "2 Si at 1.81 Å", "ang_off_its_site": 0.98, "host_atoms_that_moved_over_0.3_bonds": 0, "Lowdin_charge_e": -0.4, "moment_added_to_the_cell_muB": 0.0, "charge_correction_eV": 0.07, "atoms": ["F 0.00 0.00 0.00", "Si -0.49 1.01 1.41", "Si 0.05 -1.81 -0.16", "Si 0.24 0.97 -2.17", "C 0.64 0.20 2.50", "C 2.09 0.33 -1.59", "C -2.22 0.39 1.42", "C -2.07 0.38 -1.73", "C 2.14 0.23 1.70", "C -0.79 -2.25 1.37", "C 1.78 -2.23 -0.10", "C -0.73 -2.16 -1.76", "Si 2.87 0.98 -0.01", "C -0.07 2.83 1.31", "Si -2.98 1.05 -0.19", "Si -2.47 -1.52 1.40", "Si 0.12 -1.63 2.86", "Si -2.44 -1.47 -1.72", "C 0.03 2.84 -1.77", "Si 2.57 -1.60 1.48", "Si 2.51 -1.54 -1.66"]}, "in_the_perfect_crystal": {"nearest_atoms": "2 Si at 1.79 Å", "ang_off_its_site": 0.87, "host_atoms_that_moved_over_0.3_bonds": 0, "Lowdin_charge_e": -0.42, "moment_added_to_the_cell_muB": 0.0, "charge_correction_eV": 0.08, "atoms": ["F 0.00 0.00 0.00", "Si 0.31 -1.68 0.52", "Si -0.67 1.17 -1.17", "Si -0.40 1.26 2.19", "Si 2.12 1.26 0.76", "C -1.47 -2.06 0.57", "C 1.24 -2.06 -1.00", "C 0.34 0.51 -2.54", "C -2.37 0.51 -0.99", "Si -2.35 -1.39 -0.98", "Si 0.34 -1.39 -2.52", "C -2.21 0.54 2.08", "C 2.92 0.54 -0.87", "C 1.22 -1.96 2.10", "C -0.53 3.01 -0.93"]}}, "run_times": ["r²SCAN relaxation of the host alone in the dipole's cell, with a search for lower electronic states, in our DFT code (896 atoms): 516 s on 32 vCPUs (AMD EPYC).", "a search of a defect's sites and shapes, with the learned potential PET-MAD, 2 runs (896 atoms): 306 to 615 s each on 16 vCPUs (Intel Xeon).", "r²SCAN relaxation of the defect in the dipole's cell, with a search for lower electronic states, in our DFT code, 9 runs (896 atoms): 602 to 4,854 s each on 32 vCPUs (AMD EPYC, Intel Xeon).", "relaxations with a learned potential, and not DFT, 11 runs (896 atoms): 9 to 23 s each on one shared H100.", "r²SCAN relaxation of the defect in the dipole's cell, with a search for lower electronic states, in our DFT code, 12 runs (896 atoms): 36 to 79 s each on one H100.", "r²SCAN relaxation of the host after the guest has left, in the dipole's cell, with a search for lower electronic states, in our DFT code, 10 runs (896 atoms): 35 to 52 s each on one H100.", "HSE06 single point of the defect in the dipole's cell, with a search for lower electronic states, in our DFT code, 5 runs (896 atoms): 62 to 71 s each on one H100.", "HSE06 single point of the host alone in the dipole's cell, with a search for lower electronic states, in our DFT code (896 atoms): 58 s on one H200.", "r²SCAN relaxation of carriers that the clean core traps, in the dipole's cell, with a search for lower electronic states, in our DFT code, 2 runs (896 atoms): 707 to 1,144 s each on 32 vCPUs (AMD EPYC).", "HSE06 single point of carriers that the clean core traps, in the dipole's cell, with a search for lower electronic states, in our DFT code (896 atoms): 91 s on one H200.", "dielectric-dependent r²SCAN hybrid single point of the defect in the dipole's cell, with a search for lower electronic states, in our DFT code (896 atoms): 90 s on one H100.", "dielectric-dependent r²SCAN hybrid single point of the host alone in the dipole's cell, with a search for lower electronic states, in our DFT code (896 atoms): 86 s on one H100.", "r²SCAN relaxation of the host alone in the perfect supercell, with a search for lower electronic states, in our DFT code (896 atoms): 455 s on 32 vCPUs (AMD EPYC).", "r²SCAN relaxation of the defect in the perfect supercell, with a search for lower electronic states, in our DFT code, 12 runs (896 atoms): 639 to 5,727 s each on 32 vCPUs (AMD EPYC, Intel Xeon).", "r²SCAN relaxation of the defect in the perfect supercell, with a search for lower electronic states, in our DFT code, 6 runs (896 atoms): 36 to 70 s each on one H100.", "HSE06 single point of the defect in the perfect supercell, with a search for lower electronic states, in our DFT code, 4 runs (896 atoms): 61 to 63 s each on one H100.", "HSE06 single point of the host alone in the perfect supercell, with a search for lower electronic states, in our DFT code (896 atoms): 61 s on one H200.", "dielectric-dependent r²SCAN hybrid single point of the defect in the perfect supercell, with a search for lower electronic states, in our DFT code (896 atoms): 89 s on one H100.", "dielectric-dependent r²SCAN hybrid single point of the host alone in the perfect supercell, with a search for lower electronic states, in our DFT code (896 atoms): 88 s on one H100."]}